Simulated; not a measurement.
{"formula": "PmHoO2Te", "space_group": "P2_1/m", "property": "band gap", "method": {"name": "HSE06, without phonons or spin–orbit coupling, but for the values that name the coupling", "program": "our DFT code", "known_error": "In our tests on six semiconductors with 4f electrons in the core, HSE06's gap was narrower than the measured one, mostly an edge of absorption, by 0.35 eV on average and by up to 0.6."}, "notes": ["HSE06's band edges were sought on its k-mesh, at points where the ground state's bands lie at or near their edges, and where its own levels pointed to a narrower gap. So a place that symmetry doesn't fix is usually taken from those bands, and is only rough.", "Real 4f levels can lie within the gap, and absorb light below it.", "Coordinates of k are in the reciprocal axes of the conventional cell.", "The remaining notes are on the crystal's structure and ground state.", "Pm and Ho are calculated as trivalent, with their 4f electrons held in the core, so those moments and levels are left out. Their PAW files are pslibrary's, regenerated with an added f projector that was set by agreement with VASP.", "The ground state's values with spin–orbit coupling are our DFT code's without it, plus the changes that VASP finds in r²SCAN, since our DFT code can't add it with our PAW files that hold 4f electrons in the core."], "structure": {"cell": {"a": 6.861, "b": 4.104, "c": 7.825, "beta": 107.09}, "sites": [["Pm", "2e", 0.1768, 0.25, 0.4241], ["Ho", "2e", 0.1564, 0.25, 0.9129], ["O", "2e", 0.9839, 0.25, 0.6282], ["O", "2e", 0.9896, 0.25, 0.1151], ["Te", "2e", 0.5485, 0.25, 0.251]], "relaxed_in": "r²SCAN", "starting_structure": "a calculated one from the Alexandria database"}, "values": {"band_gap_eV": 2.47, "gap_type": "indirect", "valence_top_at": "near k = (0.25, 0, −0.19)", "conduction_bottom_at": "near k = (0.5, 0.43, −0.5)", "least_direct_gap_eV": 3.08, "least_direct_gap_at": "zone-boundary point k = (0.5, 0, 0)", "band_gap_with_spin_orbit_eV": 2.38, "least_direct_gap_with_spin_orbit_eV": 2.99}, "ground_state": {"method": "r²SCAN", "program": "our DFT code", "energy_above_hull_meV_per_atom": 1, "band_gap_eV": 2.08, "band_gap_with_spin_orbit_eV": 2.0, "magnetic_order_without_4f_moments": "none"}, "notes_on_the_results": {"notes": ["The gap with spin–orbit coupling is HSE06's, less the 0.09 eV that the coupling takes from the gap in VASP's r²SCAN on this structure. That is only an estimate. The least direct gap with it is estimated in the same way. The coupling can't be added in our DFT code, since our PAW files with 4f electrons in the core are only scalar-relativistic."]}, "run_times": {"this_property": ["Our DFT code, HSE06 single point with band energies, 2 runs (10 atoms, 50 k-points): 78 s (bands at 6 k-points) and 92 s (bands at 1 k-point) on 16 vCPUs."]}}